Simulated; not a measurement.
{"formula": "CeHf7O16", "space_group": "P1", "property": "surface energy and band edges", "of": {"face": "(1 0 0)", "terminations": ["O, with O at 0.38 Å and 2 O at 0.58 Å beneath it as cut", "2 O, with O at 0.30 Å beneath it as cut"]}, "method": {"name": "r²SCAN on a slab", "program": "dft"}, "notes": ["The cut breaks 13.0 Hf–O (2.06 to 2.20 Å) and 2.2 Ce–O (2.40 Å) bonds per nm², for the two new faces together.", "The slab's two sides differ, so its energy and stress are their means, and any pair of numbers is in the order of the terminations.", "The slab is bare and stoichiometric. A learned potential (PET-OMat) chose its cut.", "The values leave out spin–orbit coupling.", "The remaining notes are on the crystal's structure and ground state.", "The gap in r²SCAN is typically 20 to 30% too narrow, by our tests.", "With spin–orbit coupling a gap in r²SCAN is usually too narrow, so it needn't be nearer the real one than the gap without."], "caution": "Some of these results are doubtful; see the notes after them.", "values": {"mean_surface_energy_J_per_m2": null, "ionisation_energy_eV": null, "electron_affinity_eV": null}, "structure": {"cell": {"a": 7.175, "b": 7.263, "c": 7.323, "alpha": 60.39, "beta": 60.82, "gamma": 89.68}, "sites": [["Ce", "1a", 0.0023, 0.0022, -0.0019], ["Hf", "1a", 0.0262, 0.5426, 0.9484], ["Hf", "1a", 0.0468, 0.026, 0.4463], ["Hf", "1a", 0.4942, 0.0048, 0.5104], ["Hf", "1a", 0.5095, 0.4938, 0.0093], ["Hf", "1a", 0.522, 0.0413, 0.9453], ["Hf", "1a", 0.5367, 0.5188, 0.4494], ["Hf", "1a", 0.9918, 0.5157, 0.5098], ["O", "1a", 0.0025, 0.3403, 0.8346], ["O", "1a", 0.1247, 0.8931, 0.7357], ["O", "1a", 0.1734, 0.8742, 0.2228], ["O", "1a", 0.1776, 0.3576, 0.1166], ["O", "1a", 0.3072, 0.4824, 0.3537], ["O", "1a", 0.3712, 0.6757, 0.6178], ["O", "1a", 0.4018, 0.1703, 0.697], ["O", "1a", 0.4065, 0.116, 0.2439], ["O", "1a", 0.4896, 0.8112, 0.8515], ["O", "1a", 0.6162, 0.3974, 0.7494], ["O", "1a", 0.6561, 0.8439, 0.1289], ["O", "1a", 0.6726, 0.3887, 0.2016], ["O", "1a", 0.8153, 0.0088, 0.3499], ["O", "1a", 0.8731, 0.1701, 0.6353], ["O", "1a", 0.8761, 0.6771, 0.7083], ["O", "1a", 0.8963, 0.6036, 0.2544]], "relaxed_in": "r²SCAN", "starting_structure": "an ordered model of a disordered alloy, made by putting other elements into a structure from the Materials Project or the Crystallography Open Database and relaxing it with the learned potential PET-OMat", "slab": {"atoms": 72, "thickness_A": 17.9, "surface_cell": {"a": 7.26, "b": 7.32, "gamma": 60.4}}}, "ground_state": {"method": "r²SCAN", "program": "dft", "energy_above_hull_meV_per_atom": 44, "magnetic_order": "none"}, "notes_on_the_results": {"notes": ["As cut, the slab has an electric field inside, from a polar cut or from charge that passes between its sides, and it wasn't relaxed. Another termination of this face needn't have one. Such a field tilts a slab's levels, and makes its energy depend on its thickness. So its figures are unreliable, and none is given as a value.", "The remaining notes are on the crystal's structure and ground state.", "The ground state's band edges weren't searched for again with spin–orbit coupling, so its gap with that may be too wide."], "on_the_method": {"known_error": "None applies, since it gives no value."}}, "run_times": {"this_property": ["The learned potential PET-OMat, first guess at the structure, which DFT may not use (24 atoms): 14 s on 4 vCPUs (AMD EPYC).", "The learned potential PET-OMat, screening and relaxations of candidate slabs, 4 runs (at most 128 atoms): from 2.9 min (1 face) to 6.3 min (13 faces) on 16 vCPUs (AMD EPYC), summing to 16 min.", "r²SCAN single point, 29 runs: from 44 s (48 atoms, 24 k-points) to 74 min (144 atoms, 6 k-points, cell with vacuum) on 16 vCPUs, summing to 11 h.", "r²SCAN single point, 4 runs (24 atoms): from 42 s (36 k-points) to 70 s (45 k-points) on 4 vCPUs (AMD EPYC), summing to 4.0 min.", "r²SCAN single point, 8 runs (144 atoms, cell with vacuum): from 74 min (6 k-points) to 2.4 h (40 k-points) on 32 vCPUs, summing to 15 h.", "r²SCAN single point, with its SCF unconverged, 2 runs (144 atoms, 6 k-points, cell with vacuum): 46 to 58 min each on 16 vCPUs (AMD EPYC).", "r²SCAN relaxation in a fixed cell, 4 runs (6 k-points, cell with vacuum): from 28 min (96 atoms, 8 steps) to 2.3 h (144 atoms, 9 steps) on 16 vCPUs (AMD EPYC), summing to 4.9 h.", "r²SCAN single point with band energies, 2 runs (144 atoms, bands at 17 k-points, cell with vacuum): 43 min (6 k-points) and 1.7 h (12 k-points) on 16 vCPUs (AMD EPYC).", "r²SCAN single point with band energies, 2 runs (24 atoms, bands at 1 k-point): 43 s (3×3×3 k-mesh) and 64 s (36 k-points) on 4 vCPUs (AMD EPYC).", "HSE06 single point with band energies (24 atoms, 36 k-points, bands at 1 k-point): 4.9 min on 16 vCPUs (Intel Xeon).", "HSE06 single point (96 atoms, 2 k-points, cell with vacuum): 80 min on 16 vCPUs (AMD EPYC).", "HSE06 single point (96 atoms, 6 k-points, cell with vacuum): 3.6 h on 32 vCPUs (AMD EPYC).", "Together these used 944 vCPU-hours.", "These runs were for 9 cuts of its faces together."]}}